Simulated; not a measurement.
{"formula": "Fe3Ni2Ir4", "space_group": "C2/m", "property": "plasma frequency and Fermi velocity", "method": {"name": "r²SCAN", "program": "The DFT code and BoltzTraP2 26.3.1", "known_error": "In our tests on 28 metals, its plasma frequencies missed the measured ones by 13% in the median and were mostly too high, most of all in the magnets Fe and FeSn, at 1.7 and 2.6 times the measured."}, "notes": ["BoltzTraP2 interpolated the bands from 1862 irreducible k-points. The sums over the Fermi surface are at 300 K, without spin–orbit coupling. The plasma frequency is Drude's, unscreened. All electrons are taken to have one mean free path λ, which isn't calculated. Correlations that make electrons heavier are left out.", "These are the figures of the magnetic order that is given, and can change much with that order.", "The remaining notes are on the crystal's structure and ground state.", "r²SCAN puts the magnetic metals Cr, Fe and Co too low in energy beside many of their compounds, so one that has been made can seem unstable, most of all where that element is among its competing phases.", "r²SCAN can give a metal moments that are too large, or that the real one lacks, and can choose the wrong order."], "structure": {"cell": {"a": 13.576, "b": 2.69, "c": 7, "beta": 115.26}, "sites": [["Fe", "2a", 0, 0, 0], ["Fe", "4i", 0.1464, 0, 0.671], ["Ni", "4i", 0.3308, 0, 0.0086], ["Ir", "4i", 0.1893, 0, 0.3239], ["Ir", "4i", 0.4809, 0, 0.6722]], "relaxed_in": "r²SCAN", "starting_structure": "a calculated one from the Alexandria database"}, "values": {"plasma_frequency_eV": 3.43, "rms_fermi_velocity_1e5_m_per_s": 2.64, "resistivity_times_mean_free_path_1e-16_ohm_m2": 12.2, "lowest_plasma_frequency_eV": 2.01, "highest_plasma_frequency_eV": 5.02, "resistivity_times_mean_free_path_along_best_axis_1e-16_ohm_m2": 6.09, "resistivity_times_mean_free_path_along_worst_axis_1e-16_ohm_m2": 28.2}, "ground_state": {"method": "r²SCAN", "program": "dft", "energy_above_hull_meV_per_atom": 102, "magnetic_order": "antiferromagnetic"}, "notes_on_the_results": {"notes": ["The plasma frequency is 5.02 eV along b, 2.46 at 7° from a and 2.01 at 7° from the normal to the ab plane, with a root mean square of 3.43. On their own k-mesh, these sums have 0.83 states per eV and atom at the Fermi level.", "The resistivity times λ is 6.09 × 10⁻¹⁶ Ω m² along b, 21.8 at 12° from a and 28.2 at 12° from the normal to the ab plane, with a harmonic mean of 12.2."]}, "run_times": {"this_property": ["r²SCAN single point with band energies, 18 runs (18 atoms, 432 k-points, spin-polarised): from 55 s (bands at 160 k-points) to 1.9 min (bands at 266 k-points) on 16 vCPUs, summing to 23 min.", "BoltzTraP2, band interpolation and Boltzmann transport, 4 runs (18 atoms, 42 bands): from 7 s (241 irreducible k-points) to 25 s (1,862 irreducible k-points) on 4 vCPUs (AMD EPYC), summing to 52 s.", "Together these used 6.2 vCPU-hours."]}}